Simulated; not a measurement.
{"material": "GaSe on BiITe", "family": "stacked monolayers of unlike semiconductors", "design": {"first": "BiITe", "second": "GaSe"}, "what": "The band offsets of one monolayer on another. The barrier for an electron is the second sheet's conduction edge less the first's, and for a hole the first's valence edge less the second's. Where a sheet's two faces are of different elements, the one named last faces the other sheet. A polar sheet's free structure may be given either way up. No sheet's stability was tested. Structures are Cartesian, in Å.", "method": "The programs are VASP 6.6.1 (our patched build r9) and our DFT code, both without spin polarisation. Each free sheet is relaxed in r²SCAN+rVV10 in VASP, within its structure type, after a rough relaxation in PBEsol. Its band edges against the vacuum are from HSE06 in VASP, plus a shift by spin–orbit coupling. Its r²SCAN edges, which are given for comparison, are also VASP's, without the coupling. For BiITe, the spin–orbit shift is the difference between HSE06's bands with and without the coupling, in our DFT code. That sheet's bands are then interpolated onto a finer k-mesh, with the help of r²SCAN's bands with the coupling, also from our DFT code. The rise in the vacuum level across BiITe is from HSE06 in VASP, plus what the coupling adds to it in our DFT code's HSE06. For GaSe, the spin–orbit shift is from r²SCAN in VASP. A slightly strained common cell gives the spacing, the binding and the dipole that joining makes, which is added to the offsets. The stack is relaxed in r²SCAN+rVV10 in VASP, with no dipole correction. Its binding and dipole are from single points in r²SCAN+rVV10 in our DFT code, with a dipole correction and without spin–orbit coupling. The common cell stands for a twisted or incommensurate stack, on which the spacing and binding depend. The sheets' mixing of states and screening of each other are left out, as are excitons, and an alloy is one ordered cell. The check against measurements used only VASP, with spin–orbit shifts from r²SCAN, so the steps in our DFT code are untested against measurement.", "check_against_measurements": {"summary": "No barrier for electrons was scored against a measurement in this family. Five between dichalcogenides of Mo, W or Pt were missed by 0.07 eV on average (Baranowski 2017, Li 2021, Catanzaro 2023, Zhao 2024, Zhang 2025). The one that was found for another sheet, from MoS₂ into BN, is converted from two measurements for holes that disagree (Xing 2020, Huberich 2026), and the calculation is 1.3 eV under their mean. The barrier for holes failed its check, mostly through doubtful measurements that it missed by up to 2.8 eV, as from WSe₂ into SnS₂ (Zribi 2019). It was 0.4 to 0.5 eV too small into BN from three dichalcogenides (Ulstrup 2019, Sushko 2020, Magorrian 2022), and 0.4 too large from MoSe₂ into PbI₂ (Xiao 2020). From WS₂ into GaS it is 0.97 eV, against 0.58 for stoichiometric GaS and 0.92 for a sulphur-poor film (Lu 2021). The least change below is a guess from those misses. No binding energy was checked.", "properties": {"barrier for electrons": {"bar": "unchecked", "least_change_taken_as_resolved": "0.6 eV"}}, "failed": {"barrier for holes": "an error in a change of 1.12 eV, against a bar of 0.35 and 1.07 for predicting no change, mostly through three doubtful measurements among nine"}}, "first": {"name": "BiITe", "formula": "BiTeI", "structure_type": "octahedra, like CdI₂", "edges_against_the_facing_vacuum_eV": {"r2SCAN": {"valence": -5.803, "conduction": -3.918}, "HSE06": {"valence": -5.993, "conduction": -3.869}, "HSE06_with_spin_orbit_shift": {"valence": -5.725, "conduction": -4.751}}, "edges_in_this_cell's_zone": ["0.24 Å⁻¹ from Γ", "0.07 Å⁻¹ from Γ"], "gap_eV": 0.974, "least_direct_gap_eV": 1.144, "vacuum_rise_from_far_to_facing_side_eV": -0.572, "before_relaxing": {"symbols": ["I", "Bi", "Te"], "cell": [[4.3043, 0.0, 0.0], [-2.15215, 3.727633, 0.0], [0.0, 0.0, 17.378938]], "positions": [[0.0, 2.485089, 7.0], [0.0, 0.0, 8.698362], [2.15215, 1.242544, 10.378938]]}, "relaxed": {"symbols": ["I", "Bi", "Te"], "cell": [[4.355657, 0.0, 0.0], [-2.177829, 3.77211, 0.0], [0.0, 0.0, 17.788384]], "positions": [[-0.0, 2.51474, 7.0], [-0.0, 0.0, 9.077752], [2.177829, 1.25737, 10.788384]]}}, "second": {"name": "GaSe", "formula": "GaSe", "structure_type": "like GaSe, with pairs of bonded cations", "edges_against_the_facing_vacuum_eV": {"r2SCAN": {"valence": -6.069, "conduction": -3.491}, "HSE06": {"valence": -6.356, "conduction": -3.353}, "HSE06_with_spin_orbit_shift": {"valence": -6.333, "conduction": -3.35}}, "edges_in_this_cell's_zone": ["0.28 Å⁻¹ from Γ", "Γ"], "gap_eV": 2.983, "least_direct_gap_eV": 3.05, "vacuum_rise_from_far_to_facing_side_eV": 0.0, "before_relaxing": {"symbols": ["Se", "Ga", "Ga", "Se"], "cell": [[3.7268, 0.0, 0.0], [-1.8634, 3.227503, 0.0], [0.0, 0.0, 18.655148]], "positions": [[0.0, 2.151669, 7.0], [0.0, 0.0, 8.107574], [0.0, 0.0, 10.547574], [0.0, 2.151669, 11.655148]]}, "relaxed": {"symbols": ["Se", "Ga", "Ga", "Se"], "cell": [[3.751026, 0.0, 0.0], [-1.875513, 3.248484, 0.0], [0.0, 0.0, 18.760122]], "positions": [[-0.0, 2.165656, 7.0], [-0.0, 0.0, 8.164081], [-0.0, 0.0, 10.596041], [-0.0, 2.165656, 11.760122]]}}, "alignment": "type I, with both carriers lowest in BiITe", "barriers_from_first_into_second_eV": {"electron": 1.382, "hole": 0.627}, "stack": {"principal_strains": [[-0.0028, -0.0028], [0.0028, 0.0028]], "spacing_A": 3.652, "rigid_binding_meV_per_A2": 11.49, "rise_of_second_sheet_by_the_dipole_eV": -0.019, "before_relaxing": {"symbols": ["I", "Bi", "Te", "I", "Bi", "Te", "I", "Bi", "Te", "Se", "Ga", "Ga", "Se", "Se", "Ga", "Ga", "Se", "Se", "Ga", "Ga", "Se", "Se", "Ga", "Ga", "Se"], "cell": [[7.523165, 0.0, 0.0], [3.761583, 6.515253, 0.0], [0.0, 0.0, 25.977506]], "positions": [[6.269304, 2.171751, 7.0], [7.523165, 4.343502, 9.077752], [5.015443, 4.343502, 10.788384], [2.507721, 0.0, 7.0], [3.761583, 2.171751, 9.077752], [1.25386, 2.171751, 10.788384], [2.507721, 4.343502, 7.0], [0.0, 0.0, 9.077752], [5.015443, 0.0, 10.788384], [4.071583, 2.341751, 18.977506], [2.190791, 3.427626, 17.813425], [2.190791, 3.427626, 15.381465], [4.071583, 2.341751, 14.217384], [7.833165, 2.341751, 18.977506], [5.952374, 3.427626, 17.813425], [5.952374, 3.427626, 15.381465], [7.833165, 2.341751, 14.217384], [5.952374, 5.599377, 18.977506], [0.31, 0.17, 17.813425], [0.31, 0.17, 15.381465], [5.952374, 5.599377, 14.217384], [9.713956, 5.599377, 18.977506], [4.071583, 0.17, 17.813425], [4.071583, 0.17, 15.381465], [9.713956, 5.599377, 14.217384]]}, "relaxed": {"symbols": ["I", "Bi", "Te", "I", "Bi", "Te", "I", "Bi", "Te", "Se", "Ga", "Ga", "Se", "Se", "Ga", "Ga", "Se", "Se", "Ga", "Ga", "Se", "Se", "Ga", "Ga", "Se"], "cell": [[7.523165, 0.0, 0.0], [3.761583, 6.515253, 0.0], [0.0, 0.0, 26.204244]], "positions": [[6.272274, 2.171255, 7.0], [7.523262, 4.343717, 9.079604], [5.013003, 4.339189, 10.801969], [2.50691, -0.002508, 7.00054], [3.761552, 2.17099, 9.080646], [8.785506, 2.170319, 10.794631], [10.029953, 4.345231, 7.000197], [0.000749, -0.000752, 9.079058], [5.010878, 0.004506, 10.799312], [4.071109, 2.34128, 19.204244], [2.190935, 3.426371, 18.046352], [2.192222, 3.428883, 15.611926], [4.070414, 2.340315, 14.443273], [7.832155, 2.341777, 19.2033], [5.951305, 3.427776, 18.046268], [5.949857, 3.430195, 15.611814], [7.826335, 2.343082, 14.458079], [5.952363, 5.599521, 19.203926], [0.310313, 0.169241, 18.046542], [0.310386, 0.170875, 15.612591], [5.955631, 5.603467, 14.448575], [9.713573, 5.598774, 19.203666], [4.072206, 0.169594, 18.045967], [4.071614, 0.172671, 15.610894], [9.717718, 5.595004, 14.451986]]}}, "run_times": ["HSE06 bands of a free sheet in our DFT code, on 12×12 k-points (3 atoms): 35 s on 16 vCPUs (Intel Xeon).", "HSE06 bands of a free sheet with spin–orbit coupling in our DFT code, on 12×12 k-points (3 atoms): 598 s on 16 vCPUs (Intel Xeon).", "r²SCAN bands of a free sheet with spin–orbit coupling in our DFT code, on 24×24 k-points (3 atoms): 79 s on 16 vCPUs (Intel Xeon).", "single point in r²SCAN+rVV10, in our DFT code, 3 runs (9 to 25 atoms): 14 to 37 s each on 8 vCPUs (AMD EPYC, Intel Xeon)."]}